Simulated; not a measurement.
{"formula": "Cu2CdSnS4", "space_group": "I-42m", "property": "point defect", "of": {"defect": "Al on Sn's site"}, "method": {"name": "r²SCAN supercell at one k-point, searched from several starting structures in PBEsol, corrected for its size, and set against HSE06's band edges, with the energies of the states that are stable or nearly so from a larger supercell of 128 atoms", "program": "VASP 6.6.1, with our DFT code for the band edges and the permittivity, and pydefect 0.10.1 for the correction", "known_error": "Twenty-four acceptors' levels were 0.26 eV from measured ones on average, and mostly too deep; formation energies were 0.5 eV off for Schottky and Frenkel pairs, nearly all in halides, and a like calculation of neutral oxygen vacancies was 0.8 eV off; those tests had no larger supercell, with which 21 acceptors' error fell from 0.22 to 0.16 eV."}, "notes": ["Charges from +1 to −1 were calculated, in a supercell of 48 atoms whose images lie 10.4 Å apart. There, at one mean-value k-point, away from Γ, VASP relaxed nine defect structures with PBEsol, and then, with r²SCAN, the best at each charge that the defect held. A relaxation stops, often at its first step in the second functional, once it is predicted to gain under 4 meV more in the first or 8 meV in the second, and that gain is counted. One that runs out of steps may have up to 50 meV left. The size correction (after Kumagai and Oba) uses a static permittivity of 11.6 to 11.7 by axis, from our DFT code's perturbation theory with r²SCAN. That functional gives this crystal a direct gap of only 0.29 eV, so the permittivity is a rough one, from a coarse k-mesh that avoids the points of high symmetry.", "Only the nearest neighbours are listed, so longer bonds may be left out.", "The remaining notes are on the crystal's structure and ground state.", "r²SCAN puts Cu's and Ag's filled d levels too high, so such a compound's gap is typically 0.6 to 1.1 eV too narrow, and can close."], "caution": "Some of these results are doubtful; see the notes after them.", "structure": {"cell": {"a": 5.582, "c": 10.882}, "sites": [["Cu", "4d", 0, 0.5, 0.25], ["Cd", "2a", 0, 0, 0], ["Sn", "2b", 0, 0, 0.5], ["S", "8i", 0.2416, 0.2416, 0.3603]], "relaxed_in": "r²SCAN", "starting_structure": "a calculated one from the Materials Project"}, "values": {"host_band_gap_eV": 1.06, "stable_charges": [0, -1], "transition_levels": [{"charges": "0/-1", "above_valence_band_eV": 0.06, "below_conduction_band_eV": 1.0, "kind": "shallow acceptor"}], "formation_energy_with_fermi_level_at_valence_band_top_eV": {"0": 0.88, "-1": 0.94}, "formation_energy_with_fermi_level_in_mid_gap_eV": 0.41, "growth_for_these_energies": {"favours_the_defect": "most", "chemical_potentials_from_elements_at_0_K_eV": {"Al": -2.21, "Sn": -0.14}, "in_equilibrium_with": ["the phases into which the crystal would decompose, in its place", "solid CdS from the Materials Project", "solid Cu₃SnS₄ from Alexandria", "solid CuAlS₂ from the Materials Project"]}}, "ground_state": {"method": "r²SCAN", "program": "our DFT code", "energy_above_hull_meV_per_atom": 6, "magnetic_order": "none"}, "notes_on_the_results": {"notes": ["Aligned by the mean electrostatic potential, HSE06's valence-band top lies 0.64 eV below r²SCAN's, and its conduction-band bottom 0.13 eV above r²SCAN's, whose gap is 0.30 eV with the supercell's settings. These values leave out spin–orbit coupling, which narrows the ground state's gap by 0.03 eV. Unless it is said below, a deep level stays put while those edges move, so its depth changes by that edge's shift.", "With r²SCAN, VASP also relaxed the states that are stable or nearly so in a larger supercell, of 128 atoms whose images lie 15.6 Å apart, and corrected them likewise. That changed their energies by −0.01 eV at −1. The results include those changes, while the structures and any other state's energy are the first cell's. Counting from the valence-band top, the first cell alone gave (0/−1) shallow, about 0.06 eV from the valence-band top by a hydrogen-like model.", "The level (0/−1) is shallow: no deeper state of its hole was found by a search that began in PBEsol, and a hydrogen-like model with a calculated band mass of 0.6 free-electron masses binds it by roughly 0.06 eV.", "At a charge of −1, it has 4 S at 2.27 Å, where Sn had 4 S at 2.44 Å.", "These energies put the crystal 6 meV per atom above its competing phases of other formulas, which is within the functional's error, so it is taken as level with them, which narrows the chemical potentials' range or fixes them.", "With the Fermi level at the valence-band top, the formation energy is 1.95 eV at a charge of +1. By these runs that charge is never stable, and in a larger cell the defect may not keep it.", "With the Fermi level less than 0.12 eV below the conduction-band bottom its energy is below zero, so it would form until it had pushed the Fermi level back."]}, "run_times": {"this_property": ["Our DFT code, HSE06 single point with band energies (8 atoms, 5×5×5 k-mesh, bands at 2 k-points): 56 s on 16 vCPUs (AMD EPYC).", "Our DFT code, r²SCAN single point with band energies (8 atoms, 147 k-points, bands at 4 k-points): 10 s on 4 vCPUs (AMD EPYC).", "Our DFT code, r²SCAN DFPT permittivity and Born charges with their ground state (8 atoms, 75 k-points): 9.0 min on 4 vCPUs (AMD EPYC).", "Our DFT code, r²SCAN DFPT Γ-point phonons with their ground state (8 atoms, 75 k-points): 8.0 min on 16 vCPUs (AMD EPYC).", "pydefect, finite-size charge corrections, 9 runs: 2 to 3 s each on 4 vCPUs (AMD EPYC), summing to 19 s.", "Its runs, timed or not, include those on the perfect crystal, and any on an element, but not those behind its hull of competing phases."]}}